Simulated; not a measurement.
{"formula": "Ca3ScHf2P6", "space_group": "C2/m", "property": "plasma frequency and Fermi velocity", "method": {"name": "r²SCAN", "program": "The DFT code and BoltzTraP2 26.3.1", "known_error": "In our tests on 28 metals, its plasma frequencies missed the measured ones by 13% in the median and were mostly too high, most of all in the magnets Fe and FeSn, at 1.7 and 2.6 times the measured."}, "notes": ["BoltzTraP2 interpolated the bands from 251 irreducible k-points. The sums over the Fermi surface are at 300 K, without spin–orbit coupling. The plasma frequency is Drude's, unscreened. All electrons are taken to have one mean free path λ, which isn't calculated. Correlations that make electrons heavier are left out."], "values": {"plasma_frequency_eV": 2.74, "rms_fermi_velocity_1e5_m_per_s": 5.29, "resistivity_times_mean_free_path_1e-16_ohm_m2": 36.4, "lowest_plasma_frequency_eV": 2.1, "highest_plasma_frequency_eV": 3.01, "resistivity_times_mean_free_path_along_best_axis_1e-16_ohm_m2": 29.9, "resistivity_times_mean_free_path_along_worst_axis_1e-16_ohm_m2": 63.9}, "structure": {"cell": {"a": 6.66, "b": 11.538, "c": 6.963, "beta": 108.61}, "sites": [["Ca", "2a", 0, 0, 0], ["Ca", "4g", 0, 0.3345, 0], ["Sc", "2d", 0, 0.5, 0.5], ["Hf", "4h", 0, 0.1669, 0.5], ["P", "4i", 0.236, 0, 0.7213], ["P", "8j", 0.2428, 0.3312, 0.7215]], "relaxed_in": "r²SCAN", "starting_structure": "a calculated one from the Alexandria database"}, "ground_state": {"method": "r²SCAN", "program": "dft", "energy_above_hull_meV_per_atom": 34, "magnetic_order": "none"}, "notes_on_the_results": {"notes": ["The plasma frequency is 3.01 eV along a, 3.00 along b and 2.10 normal to the ab plane, with a root mean square of 2.74. On their own k-mesh, these sums have 0.22 states per eV and atom at the Fermi level.", "The resistivity times λ is 29.9 × 10⁻¹⁶ Ω m² along a, 30.0 along b and 63.9 normal to the ab plane, with a harmonic mean of 36.4."]}, "run_times": {"this_property": ["r²SCAN single point with band energies, 3 runs (12 atoms, 192 k-points): from 15 s (bands at 94 k-points) to 23 s (bands at 320 k-points) on 16 vCPUs (AMD EPYC), summing to 57 s.", "BoltzTraP2, band interpolation and Boltzmann transport, 2 runs (12 atoms, 4 bands): 3 s (94 irreducible k-points) and 4 s (251 irreducible k-points) on 4 vCPUs (AMD EPYC).", "Together these used 16 vCPU-minutes."]}}